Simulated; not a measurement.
{"formula": "Sr3W2O9", "space_group": "C2/c", "property": "point defect", "of": {"defect": "W on Sr's site", "site": ["Sr", "4e", 0, 0.2405, 0.25]}, "method": {"name": "HSE06 supercell at one k-point, with the atoms held where r²SCAN left them after a search in PBEsol, and corrected for its size, with a higher spin's energy counted from its closed shell's by a second code", "program": "VASP 6.6.1, with our DFT code for the band gap and the permittivities, our DFT code for the energy of a higher spin against its closed shell, and pydefect 0.10.1 for the correction", "known_error": "This sort of defect wasn't checked systematically, but donors' levels deeper than 0.1 eV were 0.3 eV from measured ones on average, and anion vacancies' 0.5 eV. None of those checks against measurement had a state whose energy was counted from its closed shell's by a second code, as one is here."}, "notes": ["Where W has a partly filled d or f shell, its levels are less sure, since its structures and spins are r²SCAN's, and a hybrid too can misplace such a shell.", "In such a compound of W, HSE06's gap may be too wide as well as too narrow, and the levels' depths err with it.", "The remaining notes are on the crystal's structure and ground state.", "The measured crystal that matches it was made under high pressure, and may be only metastable at normal pressure.", "In a wide-gap oxide of Ti, V, Nb, Ta, Mo or W, the gap in r²SCAN is typically 0 to 15% below the measured edge of absorption, by our tests."], "structure": {"cell": {"a": 9.666, "b": 5.585, "c": 13.778, "beta": 103.15}, "sites": [["Sr", "4e", 0, 0.2405, 0.25], ["Sr", "8f", 0.1036, 0.2517, 0.5629], ["W", "8f", 0.1988, 0.259, 0.844], ["O", "4e", 0, 0.7472, 0.25], ["O", "8f", 0.1163, 0.2061, 0.0906], ["O", "8f", 0.1202, 0.4829, 0.9124], ["O", "8f", 0.158, 0.0075, 0.4061], ["O", "8f", 0.2441, 0.4295, 0.2614]], "relaxed_in": "r²SCAN", "starting_structure": "a measured one from the Crystallography Open Database"}, "values": {"host_band_gap_eV": 4.3, "stable_charges": null, "transition_levels": [{"charges": "+4/+3", "above_valence_band_eV": 3.12, "below_conduction_band_eV": 1.17}, {"charges": "+3/+2", "above_valence_band_eV": 3.64, "below_conduction_band_eV": 0.66}, {"charges": "+2/+1", "above_valence_band_eV": null, "below_conduction_band_eV": null}, {"charges": "+1/0", "above_valence_band_eV": null, "below_conduction_band_eV": null}]}, "ground_state": {"method": "r²SCAN", "program": "our DFT code", "energy_above_hull_meV_per_atom": 17, "magnetic_order": "none"}, "notes_on_the_results": {"notes": ["Charges from +4 to +2 were calculated, in a supercell of 84 atoms whose images lie 9.7 Å apart. There, at one mean-value k-point, away from Γ, VASP relaxed eleven defect structures with PBEsol, and then, with r²SCAN, the best at each charge that the defect held. A relaxation stops, often at its first step in the second functional, once it is predicted to gain under 4 meV more in the first or 8 meV in the second, and that gain is counted. One that runs out of steps may have up to 50 meV left. The size correction (after Kumagai and Oba) uses a static permittivity of 20 to 72 by axis. Of two sites it is on the one that is lowest in PBEsol at a charge of +4. Its other charges were started only there, and on another site its levels may differ.", "VASP then ran HSE06 on three of the defect's structures and on the perfect cell, with the atoms held. Those are the states that were stable in r²SCAN or might become so, and the hybrid hasn't tested any other charge. The valence-band top is the perfect cell's highest level, moved by r²SCAN's step from its k-point to the true top, and the gap of 4.3 eV is HSE06's by our DFT code. These values leave out spin–orbit coupling, which narrows the ground state's gap by 0.07 eV.", "As the Fermi level rises through the gap, the defect's charge seems to go from +4 to +3, then +2, then +1, then 0. (+4/+3) lies 3.12 eV above the valence-band top and 1.17 eV below the conduction-band bottom. (+3/+2) lies 3.64 eV above the valence-band top and 0.66 eV below the conduction-band bottom. (+2/+1) isn't settled: at a charge of +1, a further electron may well be held like the one before it, but this method can't show by how much. (+1/0) isn't settled: at a charge of +1, a further electron may well be held like the one before it, but this method can't show by how much. It isn't known whether the defect can turn negative.", "At a charge of +4, it has 8 O at 1.85 to 3.19 Å, where Sr had 12 O at 2.56 to 3.06 Å (of which 4 O are now 3.19 to 3.50 Å away), and lies 0.9 Å off the site, and 5 O atoms have moved 0.9 to 1.2 Å off their sites. At a charge of +3, with one unpaired electron and 82% of the atoms' spin on one W, it has 8 O at 1.86 to 3.21 Å, where Sr had 12 O at 2.56 to 3.06 Å (of which 4 O are now 3.20 to 3.50 Å away), and lies 0.9 Å off the site, and 5 O atoms have moved 0.8 to 1.0 Å off their sites. At a charge of +2, with two unpaired electrons and 73% of the atoms' spin on one W, it has 8 O at 1.97 to 3.21 Å, where Sr had 12 O at 2.56 to 3.06 Å (of which 4 O are now 3.21 to 3.50 Å away), and lies 0.9 Å off the site, and 5 O atoms have moved 0.8 to 1.0 Å off their sites.", "Where a closed shell's last filled and first empty orbitals lay close in energy and were at least partly localised, our DFT code relaxed it in r²SCAN both without spin and as a triplet. For the charge of +2, where they lay 0.05 eV apart, the triplet was then relaxed in VASP too, and there it lies 0.56 eV lower than the closed shell, and so takes its place. Our DFT code then ran HSE06 on both spins, each held at its own structure in r²SCAN. The higher spin's energy is VASP's for the closed shell plus our DFT code's difference, and its atoms' spins are our DFT code's, by Hirshfeld's partition. In HSE06 the triplet at +2 is 0.57 eV lower than the closed shell, and takes its place. No state with opposed spins and no net moment was sought.", "Each charge's spin was chosen in PBEsol, unless a triplet was run as above, and at a k-point that splits degenerate levels, so a higher one may be the true one. Places off the site weren't searched at a charge of +4, and so small an ion may lie lower at one. Only the nearest neighbours are listed, so longer bonds may be left out."]}, "run_times": {"this_property": ["Our DFT code, r²SCAN single point (28 atoms, 30 k-points): 15 s on 4 vCPUs (Intel Xeon 6975P-C).", "Our DFT code, HSE06 single point with band energies (28 atoms, 15 k-points, bands at 5 k-points): 2.0 min on 16 vCPUs (AMD EPYC).", "Our DFT code, r²SCAN single point with band energies (28 atoms, 54 k-points, bands at 4 k-points): 16 s on 4 vCPUs (AMD EPYC 9R45).", "Our DFT code, r²SCAN DFPT Γ-point phonons, permittivity and Born charges with their ground state (28 atoms, 30 k-points, further k-points of its own for the field's response): 6 s on one H100 GPU.", "Our DFT code, r²SCAN DFPT Γ-point phonons with their ground state (28 atoms, 120 k-points): 3.7 min on 16 vCPUs (Intel Xeon).", "pydefect, finite-size charge corrections, 20 runs: 2 to 4 s each on 4 vCPUs, summing to 54 s.", "Our DFT code, r²SCAN relaxation of a supercell's atoms, to compare its spins, 2 runs (84 atoms, 1 k-point): 5.4 min (4 steps) and 23 min (spin-polarised, 7 steps) on 4 vCPUs (Intel Xeon).", "Our DFT code, HSE06 single point of a supercell, to compare its spins, 2 runs (84 atoms, 1 k-point): 10 min and 19 min (spin-polarised) on 4 vCPUs (Intel Xeon).", "Its runs, timed or not, include those on the perfect crystal, and the semilocal search for the defect's structures."]}}